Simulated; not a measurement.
{"formula": "Fe2CoSi", "space_group": "P4mm", "property": "magnetic moments under pressure", "method": {"name": "r²SCAN, from cells of slightly less and more volume with the shape and atoms relaxed, at 0 K", "program": "dft", "known_error": "In our tests of r²SCAN on three strongly magnetic metals, the net moment's fall with pressure was within 12% of the measured one in two of them, but three times too small in YFe₂, and in 29 crystals whose d ln m/d ln V was 1 or more, another meta-GGA found no magnetic order in half, and typically differed by a factor of two in the rest."}, "notes": ["The remaining notes are on the crystal's structure and ground state.", "r²SCAN puts the magnetic metals Cr, Fe and Co too low in energy beside many of their compounds, so one that has been made can seem unstable, most of all where that element is among its competing phases.", "r²SCAN can give a metal moments that are too large, or that the real one lacks, and can choose the wrong order."], "caution": "The crystal's structure or ground state is in some doubt; see the notes after the results.", "values": {"log_moment_slope_with_log_volume": 0.71, "hydrostatic_bulk_modulus_GPa": 212}, "structure": {"cell": {"a": 2.836, "c": 5.447}, "sites": [["Fe", "1a", 0, 0, 0], ["Fe", "1b", 0.5, 0.5, 0.2536], ["Co", "1a", 0, 0, 0.5169], ["Si", "1b", 0.5, 0.5, 0.7608]], "relaxed_in": "r²SCAN", "starting_structure": "a calculated one from the Alexandria database"}, "ground_state": {"method": "r²SCAN", "program": "dft", "energy_above_hull_meV_per_atom": 102, "magnetic_order": "antiferromagnetic"}, "notes_on_the_results": {"notes": ["With 2% less and more volume (steps of 0.02 in ln V), and the shape and atoms relaxed, in the same magnetic order, the pressure changes by +4.45 and −4.03 GPa, which is a bulk modulus of 212 GPa. Each 1% of volume changes a by 0.35% and c by 0.30%.", "The integral of the spin density's size, which is 1.64 μB per atom, changes by −1.40% when squeezed and by +1.45% when stretched, so d ln m/d ln V is 0.71.", "The remaining notes are on the crystal's structure and ground state.", "Another structure of this formula, one from the Materials Project in space group F-43m, lies 89 meV per atom below the crystal."]}, "run_times": {"this_property": ["r²SCAN relaxation in a fixed cell, 5 runs (8 atoms, 972 k-points, spin-polarised): from 12 s (1 step) to 34 s (2 steps) on 16 vCPUs (Intel Xeon), summing to 1.8 min."]}}